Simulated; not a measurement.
{"formula": "ZnGa2Te4", "space_group": "I-4", "property": "relaxed structure and formation energy", "method": {"name": "r²SCAN+rVV10", "program": "dft", "known_error": "On compounds with a large volume per atom in our tests, it missed measured formation enthalpies by 0.06 eV per atom and volumes by 1.7% on average. Its competing phases and elements may have used any of our builds. Put on one zero, their energies agreed within 0.13 meV per atom in nine of ten, but about one magnetic run in fifty ended in another state."}, "notes": ["A learned potential took the relaxation's first steps, and DFT finished it. No distortion of lower symmetry was looked for, except any that an order of spins or orbitals brings, so the crystal may be unstable against one.", "The values with spin–orbit coupling rest on a further run, with no atom moved. All the others leave it out.", "The hull is built from a list of measured and predicted phases of these elements, in the same method. Most of those were relaxed by a learned potential and then loosely by DFT, which in a few left the potential's cell as it was.", "A label such as Ga1 counts that element's sites, in the structure's order.", "The formation energy is relative to hcp Zn, α-Ga and trigonal Te.", "The gap in r²SCAN+rVV10 is typically 20 to 30% too narrow, by our tests.", "With spin–orbit coupling a gap in r²SCAN+rVV10 is usually too narrow, so it needn't be nearer the real one than the gap without."], "structure": {"cell": {"a": 5.971, "c": 11.811}, "sites": [["Zn", "2a", 0, 0, 0], ["Ga", "2b", 0, 0, 0.5], ["Ga", "2c", 0, 0.5, 0.25], ["Te", "8g", 0.2327, 0.2645, 0.6335]], "relaxed_in": "r²SCAN+rVV10", "before_relaxation": {"source": "a calculated one from the Materials Project", "space_group": "I-4", "cell": {"a": 6.014, "c": 11.923}, "sites": [["Zn", "2a", 0, 0, 0], ["Ga", "2b", 0, 0, 0.5], ["Ga", "2c", 0, 0.5, 0.25], ["Te", "8g", 0.2349, 0.2619, 0.6325]]}}, "values": {"formation_energy_eV_per_atom": -0.447, "energy_above_hull_meV_per_atom": 0, "cohesive_energy_eV_per_atom": 2.98, "band_gap_eV": 1.38, "gap_is_direct": false, "least_direct_gap_eV": 1.58, "density_g_per_cm3": 5.64, "volume_Å3_per_atom": 30.08, "magnetic_order": "none", "formation_energy_with_spin_orbit_eV_per_atom": -0.439, "band_gap_with_spin_orbit_eV": 1.11, "least_direct_gap_with_spin_orbit_eV": 1.3, "dimensions_of_bonding": 3, "is_polar": false, "nearest_neighbours_Å": {"Ga–Te": 2.63, "Zn–Te": 2.65}, "neighbours": {"Zn": "4 Te at 2.65 Å [ZnTe₄ tetrahedron]", "Ga1": "4 Te at 2.63 Å [GaTe₄ tetrahedron]", "Ga2": "4 Te at 2.63 Å [GaTe₄ tetrahedron, angles 106 to 117°]", "Te": "2 Ga at 2.63 Å and 1 Zn at 2.65 Å"}, "lowest_mixture_of_other_formulas": [{"formula": "ZnGa6Te10", "space_group": "C2", "share_of_atoms": 0.809, "formation_energy_eV_per_atom": -0.405, "structure_is_by_analogy": true}, {"formula": "ZnTe", "space_group": "F-43m", "share_of_atoms": 0.191, "formation_energy_eV_per_atom": -0.534, "structure_is_from": "the Materials Project"}], "energy_above_that_mixture_meV_per_atom": -17}, "measured": ["Measured: band gap 1.35 eV (defect chalcopyrite, 298 K, structure uncertain).", "Measured: band gap 1.35 eV (defect chalcopyrite, 298 K).", "Measured: band gap 1.35 eV (defect chalcopyrite, 298 K, structure assignment uncertain).", "Measured: density 5.67 g/cm³ (defect chalcopyrite, structure uncertain).", "Measured: density 5.67 g/cm³ (defect chalcopyrite, structure assignment uncertain)."], "notes_on_the_results": {"notes": ["Through its 4 Te, Zn shares corners with 8 Ga. Through its 4 Te, each Ga shares corners with 4 Zn and 4 Ga (Ga–Te–Ga 106°).", "Another structure of this formula, one built by analogy with a form of ZnGa₂S₄, in space group P-42m, lies 7 meV per atom above the crystal.", "The relaxed crystal is itself among the listed phases, one from the Materials Project, and the Materials Project or the COD lists a sample in its space group.", "No moments survive from a start with parallel spins.", "The band gap is indirect, from Γ to the zone-boundary point k = (0, 0, 1). The least direct gap lies at Γ. Here k is in the reciprocal axes of the conventional cell."]}, "run_times": {"relaxation_and_ground_state": ["r²SCAN+rVV10 single point, 3 runs (7 atoms): from 3 s (32 k-points) to 25 s (200 k-points) on 4 vCPUs, summing to 44 s.", "r²SCAN+rVV10 relaxation (7 atoms, 4×4×4 k-mesh, 5 steps): 14 s on 4 vCPUs (Intel Xeon Platinum 8375C).", "r²SCAN+rVV10 single point with band energies, 2 runs (7 atoms, 4×4×4 k-mesh): 20 s (bands at 37 k-points) and 28 s (bands at 62 k-points) on 4 vCPUs (Intel Xeon Platinum 8488C).", "r²SCAN+rVV10+SOC single point with band energies, 2 runs (7 atoms, 32 k-points): 17 s (with a search for the band edges over many further k-points) and 27 s (bands at 8 k-points) on 4 vCPUs.", "Together these used 10 vCPU-minutes."]}}